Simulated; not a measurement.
{"formula": "InRh5S8", "space_group": "F-43m", "property": "a calculation that gave no result", "of": {"calculation": "magnetocrystalline anisotropy", "settings": {"functional": "r2SCAN", "self-consistent": false}}, "method": {"name": "magnetocrystalline anisotropy, for the crystal as relaxed in r²SCAN", "program": "dft"}, "notes": ["The remaining notes are on the crystal's structure and ground state.", "r²SCAN can give a metal moments that are too large, or that the real one lacks, and can choose the wrong order."], "caution": "The crystal's structure or ground state is in some doubt; see the notes after the results.", "structure": {"cell": {"a": 10.049}, "sites": [["In", "4a", 0, 0, 0], ["Rh", "4c", 0.25, 0.25, 0.25], ["Rh", "16e", 0.6226, 0.6226, 0.6226], ["S", "16e", 0.3865, 0.3865, 0.3865], ["S", "16e", 0.8586, 0.8586, 0.8586]], "relaxed_in": "r²SCAN", "starting_structure": "a calculated one from the Alexandria database"}, "ground_state": {"method": "r²SCAN", "program": "dft", "energy_above_hull_meV_per_atom": 57, "magnetic_order": "ferromagnetic"}, "notes_on_the_results": {"notes": ["No orbital moments are given, since the spins' response to spin–orbit coupling could not be solved. By its cubic symmetry the crystal has no anisotropy of second order.", "The remaining notes are on the crystal's structure and ground state.", "A distortion to a lower symmetry strains the crystal by up to 1.9% and shifts atoms by up to 0.08 Å, which is averaged out in the structure that is given.", "The ground state's bands, in r²SCAN, touch or overlap only slightly, and that functional can close a real gap.", "The ground state leaves out spin–orbit coupling, which is strong on Rh, and can change or remove the moments, and with them the order and any gap."]}, "run_times": {"this_calculation": ["r²SCAN single point with force-theorem magnetic anisotropy, stopped by an error (14 atoms, 162 k-points, spin-polarised): 2.0 min on 16 vCPUs (AMD EPYC)."]}}